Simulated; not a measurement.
{"material": "amorphous SiO₂/largely crystalline HfO₂ with an oxide layer of 50% Nd and 50% U, at 3.6×10¹⁴ cations/cm²", "family": "thinner and thicker dipole layers between amorphous silica and largely crystalline hafnia", "design": {"dopant": "U", "codopant": "Nd", "share": 50, "cations": 4}, "added_cations_1e14_per_cm2": {"Nd": 1.81, "U": 1.81}, "method": "Learned potentials made this structure. NEP89 quenched the two films, and PET-MAD relaxed them, and then, with every mass set to 25 u, melted the middle of the stack at 5000 K, held it at 3200 K for 4.5 ps, cooled it to 1400 K in 9 ps and then to 100 K, and relaxed it. r²SCAN in our DFT code at 500 eV (PAW, Γ point, dipole correction) then relaxed it for up to 12 steps, towards 0.12 eV/Å. Atoms tagged 0 stayed where the potentials put them, and those tagged 2 moved as one body. The undoped stacks' and crystalline oxides' values were calculated beforehand in our DFT code, with the same PAW files. A threshold shift is the vacuum step of a blank, which is the same stack with a layer of HfO₂, less this stack's. The learned potential is poor for open 4f shells, so it melted La in place of Nd, and only the DFT relaxation tells the two apart. There Nd is trivalent, with its 4f electrons held in the core, so their levels are left out of the gap. The blank's layer has as many cations as this one. What HSE06 adds to the blank is taken from a blank with eight. No cell was tested for whether bonds still join the silica to the hafnia.", "check_against_measurements": "At this dose the method failed its check. With La, Al and Y, mean shifts from the blank were 0.165 V off, where predicting no shift gives 0.166, though the three came out in the measured order. From the stack with no layer, which wasn't the check's zero, they were 0.05 V off. The measured values were interpolated or scaled from other doses, and the other elements and quantities are unchecked at this one. No measured shift was compared for Nd. No measured shift was compared for U.", "limits": "There is no silicon channel, gate metal or fixed charge, and the layer was put at the interface by hand. The potentials have no explicit long-range electrostatics. PET-MAD's energies favour large dipoles more than r²SCAN's do, so it probably exaggerates differences between layers. The slab's free faces can set its gap. The melt's height is fixed by an assumed volume for each oxide, which the added thickness mostly repeats.", "note": "This is one small glass. Its step scatters from glass to glass by 0.6 to 1.2 V, depending on the layer, so only the mean of many is a prediction. A state's shares are as our DFT code divides it among the atoms, and another division would give other shares.", "caution": "Some of these results are doubtful; see the notes after them.", "zero_of_the_shifts": "The blank only adds HfO₂ to HfO₂, which should shift nothing, yet its vacuum step lies 0.21 ± 0.05 V from that of the stack with no layer, for an unknown cause. So the zero of these shifts is unsure by about that much, and those from the blank were mostly more negative than the measured ones.", "threshold_shift_of_all_cells_V": {"mean": -0.228, "standard_error": 0.063, "cells": 125, "mean_from_the_stack_with_no_layer": -0.016}, "r2SCAN": {"vacuum_step_hafnia_less_silica_eV": -0.809, "slab_gap_eV": 1.788, "highest_filled_state_shares": {"Si": 0.01, "O": 0.94, "Hf": 0.05, "Nd": 0.0, "U": 0.0}, "lowest_empty_state_shares": {"Si": 0.0, "O": 0.13, "Hf": 0.01, "Nd": 0.0, "U": 0.86}, "threshold_shift_V": -0.451, "largest_force_left_eV_per_angstrom": 0.061, "dopants": {"Nd": {"effective_coordination_number": 5.17, "oxygen_bond_angstrom": 2.392, "share_of_its_oxygens_on_Si": 0.36, "share_of_its_oxygens_on_Hf": 0.82}, "U": {"effective_coordination_number": 4.47, "oxygen_bond_angstrom": 1.997, "share_of_its_oxygens_on_Si": 0.0, "share_of_its_oxygens_on_Hf": 0.7}}, "Si_O_Si_bridges": 43, "oxygens_on_one_Si": 10, "O_O_bonds": 0}, "structure_from_the_learned_potentials": {"cell_angstrom": [10.5, 10.5, 28.0], "elements": "Si O Si O O O O O O Si O O O O Si Si O Si O Si O O O O Si O Si Si O O Si O O Si Si Si O O O Si O Si O O O Si Si Si Si O O O O O O O O O O O Si Si O O Si O O Si O O O O O O O Hf Hf O O Hf O O O Hf O O Hf O Hf O O Hf O Hf O O Hf Hf O O Hf O O Hf O O O O Hf Hf Hf O O O O O Hf O Hf O O O O O O O O Hf Hf O O O Hf Hf Hf O O O O O O Hf Hf O O O O Nd U O Nd O O U O O O", "tags": "0001010000110101000111100111100111110110010100100001100100011101111000111121211111212121212121111122121121212222111221222221121112212212122212221111111111111", "positions_angstrom": [[9.522, 5.212, 6.271], [1.116, 10.161, 7.482], [8.882, 2.516, 6.264], [2.608, 9.781, 11.548], [2.77, 6.05, 5.438], [8.148, 3.673, 12.723], [8.828, 3.955, 5.487], [6.67, 3.954, 8.837], [2.35, 8.626, 5.556], [1.227, 9.735, 5.892], [9.013, 8.428, 12.136], [8.482, 5.932, 11.645], [7.623, 1.512, 5.997], [4.329, 8.23, 9.985], [9.323, 7.994, 6.211], [3.356, 4.394, 9.019], [2.025, 3.406, 5.176], [4.542, 7.228, 8.722], [2.175, 1.933, 7.227], [2.918, 0.797, 11.054], [7.93, 10.471, 10.797], [0.671, 1.912, 9.302], [1.882, 1.941, 11.509], [5.944, 7.46, 7.903], [6.15, 8.318, 6.523], [4.278, 1.251, 11.785], [8.907, 7.324, 10.951], [0.217, 8.169, 9.122], [2.881, 0.572, 9.414], [8.635, 5.38, 7.639], [1.447, 2.0, 5.77], [6.037, 1.824, 13.494], [6.315, 2.234, 10.728], [6.694, 7.004, 15.478], [9.042, 4.335, 11.611], [1.069, 2.971, 10.544], [1.71, 0.561, 5.049], [4.276, 3.112, 9.337], [6.332, 8.86, 12.27], [3.375, 7.465, 6.007], [9.518, 6.581, 5.428], [5.432, 2.393, 12.092], [7.717, 8.217, 6.103], [4.267, 5.741, 9.394], [3.365, 7.484, 7.632], [2.111, 4.739, 6.152], [2.843, 8.377, 10.745], [8.258, 4.146, 8.614], [6.875, 0.624, 7.163], [3.033, 4.495, 7.448], [9.944, 7.774, 7.717], [8.113, 3.815, 15.658], [0.094, 3.751, 11.607], [5.924, 9.937, 6.615], [8.842, 2.826, 7.862], [10.052, 9.601, 9.527], [4.935, 7.755, 5.552], [0.576, 4.932, 6.651], [10.242, 9.147, 5.522], [1.788, 8.266, 9.502], [8.427, 9.711, 9.464], [5.824, 2.668, 9.268], [5.98, 1.523, 8.156], [10.274, 7.002, 10.164], [7.828, 9.561, 12.183], [8.888, 4.094, 10.031], [6.716, 8.516, 14.977], [1.67, 0.915, 8.379], [10.326, 1.927, 5.892], [8.086, 10.448, 8.008], [2.018, 4.161, 9.896], [2.917, 7.294, 11.922], [5.244, 3.954, 15.541], [3.16, 0.992, 17.278], [1.428, 4.637, 22.947], [10.155, 2.331, 18.774], [8.433, 6.082, 21.417], [5.642, 0.21, 15.794], [4.794, 1.046, 19.353], [10.241, 7.505, 18.765], [5.245, 3.983, 12.409], [1.399, 0.924, 19.224], [6.676, 2.246, 20.941], [6.759, 3.786, 14.265], [1.421, 2.194, 22.884], [4.8, 3.608, 18.859], [3.176, 3.489, 22.523], [3.65, 9.013, 17.718], [6.678, 3.496, 22.527], [10.385, 3.656, 17.148], [4.931, 9.888, 22.943], [3.12, 7.442, 18.783], [10.174, 7.489, 20.926], [3.165, 2.409, 18.791], [8.547, 1.108, 19.26], [5.485, 6.779, 16.594], [5.042, 10.492, 17.646], [4.685, 4.856, 17.12], [6.681, 10.216, 21.13], [8.434, 9.894, 22.941], [6.741, 2.875, 18.939], [3.181, 4.96, 21.131], [6.709, 5.934, 14.231], [6.661, 7.117, 18.422], [10.177, 10.215, 21.12], [6.687, 4.84, 17.918], [3.176, 2.239, 20.935], [3.948, 9.187, 14.032], [4.931, 0.831, 21.421], [10.181, 8.743, 22.509], [1.428, 0.828, 21.408], [10.169, 2.243, 20.93], [1.424, 3.483, 19.209], [8.616, 3.695, 18.907], [9.837, 9.082, 17.665], [8.429, 2.201, 22.893], [4.931, 6.079, 21.42], [7.883, 10.441, 13.524], [3.182, 8.742, 22.513], [6.691, 7.494, 20.935], [3.184, 7.488, 20.931], [3.183, 10.212, 21.123], [4.925, 4.64, 22.951], [1.433, 6.207, 19.313], [7.906, 6.799, 16.584], [1.43, 7.446, 22.879], [10.376, 6.185, 17.276], [1.412, 4.832, 17.704], [5.901, 10.14, 13.984], [8.44, 7.45, 22.892], [6.68, 4.967, 21.138], [6.546, 9.094, 18.093], [8.428, 0.835, 21.415], [1.43, 6.074, 21.413], [8.695, 4.883, 17.177], [4.924, 2.197, 22.897], [8.454, 6.552, 19.217], [4.936, 7.447, 22.89], [8.43, 4.644, 22.948], [10.179, 4.961, 21.127], [4.896, 6.492, 19.233], [6.686, 8.744, 22.519], [10.176, 3.49, 22.519], [1.432, 9.888, 22.934], [1.195, 6.771, 14.466], [6.62, 1.565, 17.537], [10.393, 1.052, 17.099], [5.259, 6.426, 12.293], [1.433, 10.206, 17.458], [1.462, 8.679, 18.963], [8.2, 10.492, 16.823], [1.557, 9.339, 15.724], [2.954, 6.21, 17.202], [2.615, 7.842, 14.28], [7.965, 8.115, 9.8], [2.954, 3.666, 17.147], [4.027, 6.462, 14.126]]}, "structure_after_r2SCAN": {"cell_angstrom": [10.5, 10.5, 28.0], "elements": "Si O Si O O O O O O Si O O O O Si Si O Si O Si O O O O Si O Si Si O O Si O O Si Si Si O O O Si O Si O O O Si Si Si Si O O O O O O O O O O O Si Si O O Si O O Si O O O O O O O Hf Hf O O Hf O O O Hf O O Hf O Hf O O Hf O Hf O O Hf Hf O O Hf O O Hf O O O O Hf Hf Hf O O O O O Hf O Hf O O O O O O O O Hf Hf O O O Hf Hf Hf O O O O O O Hf Hf O O O O Nd U O Nd O O U O O O", "tags": "0001010000110101000111100111100111110110010100100001100100011101111000111121211111212121212121111122121121212222111221222221121112212212122212221111111111111", "positions_angstrom": [[9.522, 5.212, 6.271], [1.116, 10.161, 7.482], [8.882, 2.516, 6.264], [2.572, 9.75, 11.541], [2.77, 6.05, 5.438], [8.142, 3.642, 12.758], [8.828, 3.955, 5.487], [6.67, 3.954, 8.837], [2.35, 8.626, 5.556], [1.227, 9.735, 5.892], [8.983, 8.384, 12.084], [8.441, 5.895, 11.627], [7.623, 1.512, 5.997], [4.342, 8.32, 9.9], [9.323, 7.994, 6.211], [3.354, 4.395, 9.022], [2.025, 3.406, 5.176], [4.542, 7.228, 8.722], [2.175, 1.933, 7.227], [2.895, 0.786, 11.055], [7.817, 10.383, 10.773], [0.67, 1.912, 9.294], [1.839, 1.906, 11.515], [5.944, 7.46, 7.903], [6.15, 8.318, 6.523], [4.254, 1.259, 11.743], [8.882, 7.272, 10.914], [0.2, 8.159, 9.127], [2.865, 0.551, 9.42], [8.635, 5.38, 7.639], [1.447, 2.0, 5.77], [6.011, 1.754, 13.512], [6.309, 2.236, 10.745], [6.648, 6.821, 15.579], [9.016, 4.301, 11.624], [1.058, 2.962, 10.547], [1.71, 0.561, 5.049], [4.28, 3.119, 9.33], [6.296, 8.699, 12.303], [3.375, 7.465, 6.007], [9.518, 6.581, 5.428], [5.42, 2.357, 12.115], [7.717, 8.217, 6.103], [4.246, 5.757, 9.405], [3.365, 7.484, 7.632], [2.111, 4.739, 6.152], [2.88, 8.384, 10.667], [8.258, 4.146, 8.614], [6.875, 0.624, 7.163], [3.033, 4.495, 7.448], [9.944, 7.774, 7.717], [8.107, 3.672, 15.728], [0.079, 3.739, 11.606], [5.924, 9.937, 6.615], [8.842, 2.826, 7.862], [10.028, 9.586, 9.544], [4.935, 7.755, 5.552], [0.576, 4.932, 6.651], [10.242, 9.147, 5.522], [1.775, 8.259, 9.484], [8.397, 9.671, 9.449], [5.827, 2.665, 9.278], [5.98, 1.523, 8.156], [10.273, 6.974, 10.159], [7.754, 9.46, 12.153], [8.873, 4.066, 10.038], [6.623, 8.297, 14.995], [1.67, 0.915, 8.379], [10.326, 1.927, 5.892], [8.086, 10.448, 8.008], [2.023, 4.147, 9.91], [3.024, 7.286, 11.828], [5.246, 3.793, 15.628], [3.18, 0.772, 17.366], [1.44, 4.384, 23.064], [10.17, 2.126, 18.898], [8.445, 5.829, 21.534], [5.909, 0.051, 15.958], [4.76, 0.788, 19.467], [10.27, 7.261, 18.886], [5.236, 3.945, 12.46], [1.428, 0.696, 19.332], [6.688, 1.994, 21.058], [6.756, 3.653, 14.336], [1.433, 1.941, 23.001], [4.769, 3.439, 19.017], [3.189, 3.237, 22.64], [3.668, 8.814, 17.865], [6.69, 3.244, 22.644], [10.375, 3.435, 17.267], [4.943, 9.635, 23.06], [3.146, 7.217, 18.902], [10.187, 7.236, 21.043], [3.178, 2.179, 18.91], [8.643, 0.789, 19.355], [5.472, 6.575, 16.716], [5.051, 10.304, 17.734], [4.676, 4.652, 17.23], [6.693, 9.964, 21.247], [8.446, 9.641, 23.058], [6.701, 2.769, 19.118], [3.193, 4.708, 21.248], [6.633, 5.768, 14.311], [6.668, 6.906, 18.536], [10.189, 9.963, 21.237], [6.686, 4.652, 18.035], [3.188, 1.986, 21.052], [3.919, 9.476, 13.97], [4.943, 0.578, 21.538], [10.193, 8.49, 22.626], [1.441, 0.575, 21.526], [10.182, 1.99, 21.046], [1.434, 3.255, 19.327], [8.615, 3.467, 19.03], [9.929, 8.844, 17.756], [8.441, 1.948, 23.01], [4.943, 5.826, 21.537], [7.854, 10.339, 13.486], [3.194, 8.489, 22.63], [6.703, 7.242, 21.052], [3.196, 7.235, 21.048], [3.195, 9.96, 21.24], [4.937, 4.387, 23.068], [1.436, 5.978, 19.426], [7.891, 6.601, 16.65], [1.442, 7.193, 22.996], [10.393, 5.967, 17.378], [1.425, 4.598, 17.814], [5.96, 10.016, 14.117], [8.452, 7.198, 23.009], [6.692, 4.714, 21.255], [6.562, 8.894, 18.22], [8.441, 0.582, 21.532], [1.442, 5.821, 21.53], [8.697, 4.685, 17.282], [4.936, 1.944, 23.014], [8.468, 6.324, 19.299], [4.948, 7.194, 23.007], [8.442, 4.392, 23.065], [10.192, 4.708, 21.244], [4.917, 6.276, 19.35], [6.698, 8.491, 22.636], [10.188, 3.238, 22.636], [1.444, 9.635, 23.051], [1.085, 7.122, 13.993], [6.602, 1.416, 17.785], [10.424, 0.832, 17.23], [5.256, 6.363, 12.467], [1.45, 9.972, 17.598], [1.486, 8.456, 19.097], [8.219, 10.33, 17.202], [1.634, 9.182, 15.835], [2.97, 5.96, 17.365], [2.519, 8.166, 13.968], [7.966, 8.057, 9.74], [2.967, 3.421, 17.259], [3.947, 6.804, 14.217]]}, "notes_on_the_results": {"known_limit": "Where our DFT code holds a lanthanide's 4f shell in the core, it uses pslibrary's PAW files with an added f projector. That projector was set by agreement with VASP, so a repeat in VASP isn't wholly independent. "}, "run_times": ["melt and quench of 2 cells with the learned potential PET-MAD, 64 runs (157 atoms): 1,991 to 5,179 s each on 4 vCPUs (AMD EPYC, Intel Xeon).", "r²SCAN relaxation in our DFT code, 126 runs (157 atoms): 367 to 2,082 s each on 16 vCPUs (AMD EPYC, Intel Xeon).", "HSE06 single point in our DFT code, 4 runs (157 atoms): 545 to 947 s each on 16 vCPUs (AMD EPYC)."]}